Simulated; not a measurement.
{"formula": "Ti3Co2Ag", "space_group": "P4/mmm", "property": "magnetic ground state among collinear orders", "method": {"name": "r²SCAN", "program": "dft", "known_error": "On metals of V to Ni other than oxides and halides in our tests, it told rightly whether a magnet has a net moment or is an antiferromagnet in 82 of 96, made strong magnets' net moments 14% too large on average, and gave moments to 13 of 22 that have no magnetic order. Its competing phases and elements may have used any of our builds. Put on one zero, their energies agreed within 0.13 meV per atom in nine of ten, but about one magnetic run in fifty ended in another state."}, "notes": ["The moments are spins alone, and a site's is that within a sphere whose radius is about 0.4 of its atom's shortest bond.", "A label such as Ti1 counts that element's sites, in the structure's order.", "The polarisation is averaged over about 0.1 eV.", "Moments that are too large can reverse the polarisation's sign, as they do in iron.", "r²SCAN puts the magnetic metals Cr, Fe and Co too low in energy beside many of their compounds, so one that has been made can seem unstable, most of all where that element is among its competing phases.", "In our tests r²SCAN made most magnetic metals' net moments too large, a few by over half. A weak moment can be several times too large, and even a large one may not be real."], "caution": "Some of these results are doubtful; see the notes after them.", "structure": {"cell": {"a": 2.93, "c": 10.211}, "sites": [["Ti", "1a", 0, 0, 0], ["Ti", "2g", 0, 0, 0.2988], ["Co", "2h", 0.5, 0.5, 0.1455], ["Ag", "1d", 0.5, 0.5, 0.5]], "relaxed_in": "r²SCAN", "starting_structure": "a guess, made by putting other elements into a known structure and scaling its cell"}, "values": {"magnetic_order": "ferromagnetic", "kind_of_order_is_decided_in_this_method": true, "net_moment_μB_per_formula_unit": 2.88, "magnetisation_T": 0.38, "site_moments_μB": {"Ti1": -0.31, "Ti2": 0.32, "Co": 1.33, "Ag": 0.04}, "spin_polarisation_at_fermi_level_percent": 50, "list_of_orders": [{"order": "parallel spins", "energy_meV_per_magnetic_atom": 0}, {"order": "spins opposed in none of the Co–Co pairs at 2.93 Å, none at 2.97 Å and 1/9 at 7.20 Å", "energy_meV_per_magnetic_atom": 21}, {"order": "spins opposed in none of the Co–Co pairs at 2.93 Å, all at 2.97 Å and 8/9 at 7.20 Å", "energy_meV_per_magnetic_atom": 22}, {"order": "spins opposed in none of the Co–Co pairs at 2.93 Å, all at 2.97 Å and all at 7.20 Å", "energy_meV_per_magnetic_atom": 34}, {"order": "spins opposed in all of the Co–Co pairs at 2.93 Å, none at 2.97 Å and 8/9 at 7.20 Å", "energy_meV_per_magnetic_atom": 109}]}, "ground_state": {"method": "r²SCAN", "program": "dft", "energy_above_hull_meV_per_atom": 72}, "notes_on_the_results": {"notes": ["By their coarse meshes of k-points, the list's energies can be several meV off.", "The opposed moments on Ti are too small to count in the order's name, and over 0.5 μB they would make it ferrimagnetic.", "This is the lowest state found from 15 collinear starts. The list's distances and energies, per Co, are from rougher runs with fewer k-points, on the structure relaxed from parallel spins. With the two compared states relaxed and with the full k-points, the best other state lies 20 meV per Co higher. The list leaves out further states, from +57 up."]}}